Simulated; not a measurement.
{"formula": "SnSb3Te6", "space_group": "Cm", "property": "relaxed structure and formation energy", "method": {"name": "r²SCAN+rVV10", "program": "dft", "known_error": "On layered crystals in our tests, it missed measured formation enthalpies by 0.08 eV per atom and volumes by 1.9% on average. Its competing phases and elements may have used any of our builds. Put on one zero, their energies agreed within 0.13 meV per atom in nine of ten, but about one magnetic run in fifty ended in another state."}, "notes": ["A learned potential took the relaxation's first steps, and DFT finished it. No distortion of lower symmetry was looked for, except any that an order of spins or orbitals brings, so the crystal may be unstable against one.", "The values with spin–orbit coupling rest on a further run, with no atom moved. All the others leave it out.", "The hull is built from a list of measured and predicted phases of these elements, in the same method. Most of those were relaxed by a learned potential and then loosely by DFT, which in a few left the potential's cell as it was.", "The states at the Fermi level are averaged over about 0.1 eV.", "A label such as Sb1 counts that element's sites, in the structure's order.", "The formation energy is relative to grey Sn, rhombohedral Sb and trigonal Te.", "Our list of phases has no other structure of this formula, so none was compared."], "structure": {"cell": {"a": 20.905, "b": 4.237, "c": 7.389, "beta": 96.75}, "sites": [["Sn", "2a", 0, 0, 0], ["Sb", "2a", 0.1904, 0, 0.3994], ["Sb", "2a", 0.4974, 0, 0.5018], ["Sb", "2a", 0.6919, 0, 0.8983], ["Te", "2a", 0.0963, 0, 0.6983], ["Te", "2a", 0.2743, 0, 0.0924], ["Te", "2a", 0.418, 0, 0.806], ["Te", "2a", 0.5964, 0, 0.2003], ["Te", "2a", 0.7742, 0, 0.5943], ["Te", "2a", 0.9169, 0, 0.3064]], "relaxed_in": "r²SCAN+rVV10", "before_relaxation": {"source": "a guess, made by putting other elements into another crystal's structure, and relaxing or resizing it with learned potentials", "space_group": "Cm", "cell": {"a": 21.192, "b": 4.295, "c": 7.441, "beta": 96.72}, "sites": [["Sn", "2a", 0, 0, 0], ["Sb", "2a", 0.1864, 0, 0.3971], ["Sb", "2a", 0.4964, 0, 0.5043], ["Sb", "2a", 0.6864, 0, 0.8973], ["Te", "2a", 0.0936, 0, 0.7004], ["Te", "2a", 0.2678, 0, 0.0905], ["Te", "2a", 0.4189, 0, 0.8061], ["Te", "2a", 0.5938, 0, 0.1995], ["Te", "2a", 0.7677, 0, 0.5912], ["Te", "2a", 0.9184, 0, 0.3099]]}}, "values": {"formation_energy_eV_per_atom": -0.155, "energy_above_hull_meV_per_atom": 3, "cohesive_energy_eV_per_atom": 2.84, "band_gap_eV": 0.0, "states_at_fermi_level_per_eV_per_atom": 0.31, "unenhanced_sommerfeld_coefficient_mJ_per_K2_per_mol_of_atoms": 0.73, "density_g_per_cm3": 6.39, "volume_Å3_per_atom": 32.5, "magnetic_order": "none", "formation_energy_with_spin_orbit_eV_per_atom": -0.147, "band_gap_with_spin_orbit_eV": 0.0, "states_at_fermi_level_with_spin_orbit_per_eV_per_atom": 0.32, "dimensions_of_bonding": 2, "is_polar": true, "nearest_neighbours_Å": {"Sb–Te": 2.95, "Sn–Te": 2.98}, "neighbours": {"Sn": "6 Te (2 at 2.98, 1 at 3.01 and 3 at 3.17 Å) [SnTe₆ octahedron, angles 84 to 93°]", "Sb1, Sb2 and Sb3": "6 Te at 2.95 to 3.21 Å [SbTe₆ octahedron, angles 83 to 93°]", "Te1": "5 Sb (1 at 3.13, 2 at 3.16 and 2 at 3.19 Å) and 1 Sn at 3.17 Å", "Te2 and Te5": "3 Sb at 2.99 to 3.03 Å", "Te3": "1 Sb at 2.95 Å and 2 Sn at 2.98 Å", "Te4": "4 Sb (2 at 3.14, 1 at 3.16 and 1 at 3.21 Å) and 2 Sn at 3.17 Å", "Te6": "2 Sb at 2.97 Å and 1 Sn at 3.01 Å"}, "lowest_mixture_of_other_formulas": [{"formula": "SnSb6Te10", "space_group": "R-3m", "share_of_atoms": 0.85, "formation_energy_eV_per_atom": -0.151, "structure_is_by_analogy": true}, {"formula": "Sn3Te4", "space_group": "R-3m", "share_of_atoms": 0.117, "formation_energy_eV_per_atom": -0.252, "structure_is_from": "Alexandria"}, {"formula": "Te", "share_of_atoms": 0.033}], "energy_above_that_mixture_meV_per_atom": 3}, "notes_on_the_results": {"notes": ["Through its 6 Te, Sn shares edges with 2 Sn and 7 Sb, and corners with 3 Sb. Through its 6 Te, Sb1 shares edges with 1 Sn and 8 Sb, and corners with 3 Sn. Through its 6 Te, Sb2 shares edges with 4 Sn and 5 Sb, and corners with 3 Sb (Sb–Te–Sb 179°). Through its 6 Te, Sb3 shares edges with 2 Sn and 7 Sb, and corners with 3 Sb (Sb–Te–Sb 179°).", "The strongest bonds, judged by their lengths, form layers, and the shortest contact between those is Te–Te at 3.84 Å.", "The relaxed crystal is itself among the listed phases, one built by analogy with a form of BiSb₃Te₆.", "No moments survive from a start with parallel spins."]}, "run_times": {"relaxation_and_ground_state": ["The learned potential PET-MAD, first guess at the structure, which DFT may not use (10 atoms): 12 s on 4 vCPUs (AMD EPYC).", "r²SCAN+rVV10 single point (10 atoms, 36 k-points, spin-polarised): 27 s on 4 vCPUs (AMD EPYC).", "r²SCAN+rVV10 single point, 2 runs (10 atoms, 135 k-points, light settings): 8 s and 16 s (spin-polarised) on 16 vCPUs (AMD EPYC).", "r²SCAN+rVV10 relaxation, 2 runs (10 atoms): 29 s (135 k-points, 8 steps) and 33 s (288 k-points, 5 steps) on 16 vCPUs (AMD EPYC).", "r²SCAN+rVV10 single point with band energies (10 atoms, 144 k-points, bands at 225 k-points): 33 s on 16 vCPUs (AMD EPYC).", "r²SCAN+rVV10 single point with density of states (10 atoms, 64 k-points, 512-point k-mesh for the density of states): 25 s on 16 vCPUs (AMD EPYC).", "r²SCAN+rVV10+SOC single point with density of states (10 atoms, 64 k-points, 512-point k-mesh for the density of states): 2.6 min on 16 vCPUs (Intel Xeon).", "Together these used 83 vCPU-minutes."]}}